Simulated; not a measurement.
{"formula": "AcMg2VN4", "space_group": "Pmn2_1", "property": "Bader charges", "method": {"name": "r²SCAN, with Bader's analysis of the density", "program": "our DFT code", "known_error": "In our tests on over 100 crystals, our DFT code's and VASP's mean charges of an element differed by 0.01 e in the median, and by about 0.3 e at most, in perchlorates, where our DFT code's match a calculation with all the electrons."}, "notes": ["Sites are numbered by element in the order of the structure's list, and are given only where an element's atoms differ by 0.05 e or more.", "A Bader charge is not an oxidation state: in a salt it's usually smaller, and in an alloy it also counts how the atoms share the space.", "Our own script averages the atoms' charges, and gives any maximum of the density on a bond between two like atoms of a non-metal or metalloid to those atoms.", "The values leave out spin–orbit coupling.", "The remaining notes are on the crystal's structure and ground state.", "The gap in r²SCAN is typically 20 to 30% too narrow, by our tests."], "values": {"mean_charges_e": {"Mg": 1.69, "Ac": 2.03, "V": 1.95, "N": -1.84}, "charges_of_unlike_sites_e": {"N1": -1.88, "N2": -1.81, "N3": -1.84}, "mean_basin_volumes_Å3": {"Mg": 5.5, "Ac": 23.6, "V": 7.9, "N": 18.3}}, "structure": {"cell": {"a": 7.256, "b": 5.765, "c": 5.523}, "sites": [["Mg", "4b", 0.2443, 0.1587, 0], ["Ac", "2a", 0, 0.3457, 0.4886], ["V", "2a", 0, 0.7002, 0.0052], ["N", "2a", 0, 0.3795, 0.9738], ["N", "2a", 0, 0.7519, 0.3292], ["N", "4b", 0.2005, 0.8279, 0.8682]], "relaxed_in": "r²SCAN", "starting_structure": "a calculated one from the Alexandria database"}, "ground_state": {"method": "r²SCAN", "program": "our DFT code", "energy_above_hull_meV_per_atom": 0, "magnetic_order": "none"}, "run_times": {"this_property": ["Our DFT code, r²SCAN single point with Bader charges (16 atoms, 160 k-points): 70 s on 4 vCPUs (Intel Xeon)."]}}